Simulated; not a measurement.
{"formula": "ScTi2Ni9", "space_group": "P4/mmm", "property": "electric field gradients and quadrupole couplings", "method": {"name": "r²SCAN", "program": "our DFT code", "known_error": "In our tests on 74 crystals, 83 quadrupole couplings of various elements lay typically 10% from the measured ones, and within 25% four times in five, though small ones can be far off."}, "notes": ["The gradients are for atoms at rest. Vzz is the tensor's principal value of largest size. A coupling is the size of eQVzz/h, for the isotope's tabulated quadrupole moment Q (Stone, IAEA, INDC(NDS)-0833, 2021). A site's number counts its element's sites in the structure's order.", "The gradient at Ni1, Ni2, Ni3 and Ni4 is less sure than the known error says. In our repeats of gradients over 0.3 × 10²¹ V/m² that passed our other checks, our DFT code's and VASP's sizes differed by over a quarter at 17 of 48 sites of Ni and 12 of 44 of Ir, against 4% of all others."], "caution": "Some of these results are doubtful; see the notes after them.", "structure": {"cell": {"a": 3.602, "c": 10.812}, "sites": [["Sc", "1a", 0, 0, 0], ["Ti", "2g", 0, 0, 0.3347], ["Ni", "1c", 0.5, 0.5, 0], ["Ni", "2e", 0, 0.5, 0.5], ["Ni", "2h", 0.5, 0.5, 0.3376], ["Ni", "4i", 0, 0.5, 0.1755]], "relaxed_in": "r²SCAN", "starting_structure": "a calculated one from the Alexandria database"}, "values": {"sites": {"Sc": {"Vzz_1e21_V_per_m2": 0.07, "asymmetry": 0.0, "Vzz_axis": "along c", "isotope": "45Sc", "quadrupole_coupling_size_MHz": 0.358, "highest_NQR_line_MHz": 0.077}, "Ti": {"Vzz_1e21_V_per_m2": -0.14, "asymmetry": 0.0, "isotope": "49Ti", "quadrupole_coupling_size_MHz": 0.851, "highest_NQR_line_MHz": 0.182}, "Ni1": {"Vzz_1e21_V_per_m2": -3.41, "asymmetry": 0.0, "isotope": "61Ni", "quadrupole_coupling_size_MHz": 13.4, "highest_NQR_line_MHz": 6.69}, "Ni2": {"Vzz_1e21_V_per_m2": -3.21, "asymmetry": 0.05, "isotope": "61Ni", "quadrupole_coupling_size_MHz": 12.6, "highest_NQR_line_MHz": 6.29}, "Ni3": {"Vzz_1e21_V_per_m2": -3.11, "asymmetry": 0.0, "isotope": "61Ni", "quadrupole_coupling_size_MHz": 12.2, "highest_NQR_line_MHz": 6.09}, "Ni4": {"Vzz_1e21_V_per_m2": -3.21, "asymmetry": 0.05, "isotope": "61Ni", "quadrupole_coupling_size_MHz": 12.6, "highest_NQR_line_MHz": 6.29}}}, "ground_state": {"method": "r²SCAN", "program": "our DFT code", "energy_above_hull_meV_per_atom": 8, "magnetic_order": "none"}, "notes_on_the_results": {"notes": ["At Sc, a coarser mesh of k-points changes the gradient by 36%.", "At Ti, Ni1, Ni2, Ni3 and Ni4, a coarser mesh of k-points may change the gradient by up to a quarter, or by 0.04 × 10²¹ V/m² where it is small."]}, "run_times": {"this_property": ["Our DFT code, r²SCAN single point with electric field gradients (12 atoms, 1,296 k-points): 20 s on 16 vCPUs (AMD EPYC).", "Our DFT code, r²SCAN single point with electric field gradients (12 atoms, 588 k-points): 41 s on 4 vCPUs (AMD EPYC).", "Together these used 8.1 vCPU-minutes."]}}